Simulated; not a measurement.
{"formula": "CoNi3Cu", "space_group": "R3m", "property": "magnetocrystalline anisotropy and orbital moments", "method": {"name": "r²SCAN with spin–orbit coupling, in the projected form, by second variation, summed by tetrahedra", "program": "dft", "known_error": "On 20 ferromagnetic metals in our tests, given their measured structures and orders, it had the measured easy direction for 16 and the anisotropy constant within a factor of two for 10, but another order can reverse its sign. r²SCAN has no unique form for spins that can tilt. On 60 random magnets with small cells, in the DFT code but with smearing, older PAW data and coarser k-meshes, the spin–orbit part in its multicollinear form, which we trust less, differed from the projected form's by a median of 21%, and had the other sign for 6. In the projected form, second variation came within 10% of self-consistent runs for 56 of the 58 of those that had both."}, "notes": ["These values belong to the calculated collinear order, which may well not be the real one, and another order would have others.", "The anisotropy field is 2K/M, the magnetic hardness is √(K/μ₀M²), and the bound on the energy product is for a coercivity as large as that field.", "The anisotropy is for 0 K, and includes the dipolar energy. We haven't tested the orbital moments against measurements.", "An element's sites are numbered as they come in the structure.", "The remaining notes are on the crystal's structure and ground state.", "r²SCAN puts the magnetic metals Cr, Fe and Co too low in energy beside many of their compounds, so one that has been made can seem unstable, most of all where that element is among its competing phases.", "r²SCAN can give a metal moments that are too large, or that the real one lacks, and can choose the wrong order."], "caution": "The crystal's structure or ground state is in some doubt; see the notes after the results.", "structure": {"cell": {"a": 2.465, "c": 30.481}, "sites": [["Co", "3a", 0, 0, 0], ["Ni", "3a", 0, 0, 0.2014], ["Ni", "3a", 0, 0, 0.3992], ["Ni", "3a", 0, 0, 0.6008], ["Cu", "3a", 0, 0, 0.8007]], "relaxed_in": "r²SCAN", "starting_structure": "a calculated one from the Alexandria database"}, "values": {"anisotropy_constant_MJ_per_m3": 0.61, "anisotropy_energy_meV_per_magnetic_atom": 0.051, "easy_axis": "c", "direction_is_clear_of_the_k_point_error": true, "anisotropy_field_T": 1.9, "magnetic_hardness_parameter": 1.09, "bound_on_the_energy_product_kJ_per_m3": 130, "spin_magnetisation_T": 0.81, "orbital_moments_μB": {"spins along c": {"Co": 0.079, "Ni1": 0.049, "Ni2": 0.046, "Ni3": 0.053}, "spins along a": {"Co": 0.077, "Ni1": 0.046, "Ni2": 0.045, "Ni3": 0.047}}}, "ground_state": {"method": "r²SCAN", "program": "dft", "energy_above_hull_meV_per_atom": 32, "magnetic_order": "ferromagnetic", "kind_of_order_is_decided_in_this_method": false}, "notes_on_the_results": {"notes": ["Spin–orbit coupling is added to the collinear state by second variation. In r²SCAN the spin moments within atomic spheres are Co 1.98, Ni1 0.58, Ni2 0.69, Ni3 0.76 μB. The magnetic atoms are taken to be those of Co, Ni1, Ni2 and Ni3.", "The easy axis is c. Spins at right angles to it, along a, cost 0.051 meV per magnetic atom more, so K = 0.61 MJ/m³, to within about 0.07 from the k-points and how they are summed.", "In meV per magnetic atom, the energy along a less that along c is made of +0.067 from spin–orbit coupling in second variation with smearing, −0.002 from removing the smearing and −0.014 from the dipolar fields between the atoms (without a sample's shape). Half the change in each element's spin–orbit energy is Co +0.027, Ni +0.038, Cu +0.001. That splits what two elements cause together equally between them, and would add up to the first part if second order were exact.", "Orbital moments are means over a site's atoms, projected on orthogonalised (Löwdin) atomic orbitals, in second variation, and positive where parallel to the atom's spin.", "The dipolar part is summed over the spin density of the run without spin–orbit coupling. It leaves out each atom's field on itself, taking an atom to be all the points that lie nearest to it.", "In its projected form, r²SCAN sees the spin density only along the direction that is being tested, so a tilt of the spins away from that direction has no exchange field.", "The finest k-mesh has 18,225 points. The directions' energies are summed on it by tetrahedra, which have no smearing but converge more slowly with the k-mesh. The density, the spin and orbital moments and the elements' shares have a Gaussian smearing of 0.1 eV. The PAW data and the cutoff, of 561 eV, are the defaults of the DFT code.", "The remaining notes are on the crystal's structure and ground state.", "The magnetic order is undecided, since the lowest states are too close to rank with confidence."]}, "run_times": {"this_property": ["r²SCAN single point (5 atoms, 675 k-points, spin-polarised): 19 s on 4 vCPUs (Intel Xeon).", "NumPy and SciPy, dipolar sum over the spin density: 2 s on 4 vCPUs (Intel Xeon).", "r²SCAN single point with force-theorem magnetic anisotropy, continued from the converged state, 2 runs (5 atoms, 675 k-points, spin-polarised): 2.3 min (5,400-point k-mesh for the non-self-consistent bands) and 5.2 min (18,225-point k-mesh for the non-self-consistent bands) on 4 vCPUs (Intel Xeon).", "Together these used 31 vCPU-minutes."]}}